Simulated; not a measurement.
{"formula": "Yb2CuOsO6", "space_group": "C2/m", "property": "magnetic ground state among collinear orders", "method": {"name": "r²SCAN", "program": "dft", "known_error": "On compounds of Ce, Yb and the actinides in our tests, it told rightly whether a magnet has a net moment or is an antiferromagnet in 29 of 41, and gave moments to 30 of 43 that have no magnetic order. Its competing phases and elements may have used any of our builds. Put on one zero, their energies agreed within 0.13 meV per atom in nine of ten, but about one magnetic run in fifty ended in another state."}, "notes": ["The moments are spins alone, and a site's is that within a sphere whose radius is about 0.4 of its atom's shortest bond. That holds only a third to three quarters of a 4d or 5d ion's spin.", "A label such as O1 counts that element's sites, in the structure's order.", "The values with spin–orbit coupling rest on a further run, with no atom moved and the spins started along c. All the others leave it out.", "r²SCAN binds trivalent Yb too weakly, by about 0.6 eV for each Yb atom beyond its usual error, and divalent YbCl₂ by 0.4, in our tests against measurement. It also puts Yb's filled 4f levels too high, which narrows the gap of a compound of divalent Yb or closes it. r²SCAN binds monovalent Cu in oxides too weakly against divalent Cu and the metal, by about 0.1 eV for each Cu atom in our test against measurement. So it makes Cu₂O unstable against CuO and Cu, though the real one is stable.", "The magnetic orders were compared without spin–orbit coupling, which is strong on Os, and can change which is lowest.", "r²SCAN can give a metal moments that are too large, or that the real one lacks, and can choose the wrong order."], "caution": "Some of these results are doubtful; see the notes after them.", "values": {"magnetic_order": "antiferromagnetic", "kind_of_order_is_decided_in_this_method": false, "net_moment_μB_per_formula_unit": 0.0, "site_moments_μB": {"Yb": [0.59, -0.59], "Cu": [0.48, -0.48], "Os": [1.24, -1.24], "O1": [0.15, -0.15], "O2": [0.03, -0.03]}, "with_spin_orbit": {"sizes_of_spin_moments_μB": {"Yb": 0.49, "Cu": 0.48, "Os": 1.17}}, "without_it_on_the_same_k_points": {"sizes_of_spin_moments_μB": {"Yb": 0.59, "Cu": 0.48, "Os": 1.24}}, "list_of_orders": [{"order": "Cu opposed to Yb and Os (spins opposed in all of the Cu–Os pairs at 3.74 Å, all at 4.28 Å and none of the Yb–Yb pairs at 3.50 Å)", "energy_meV_per_magnetic_atom": -35}, {"order": "the ground state's order (spins opposed in all of the Cu–Os pairs at 3.74 Å, none at 4.28 Å and all of the Yb–Yb pairs at 3.50 Å)", "energy_meV_per_magnetic_atom": -35}, {"order": "spins opposed in half of the Cu–Os pairs at 3.74 Å, none at 4.28 Å and half of the Yb–Yb pairs at 3.50 Å", "energy_meV_per_magnetic_atom": -31}, {"order": "Os opposed to Yb (spins opposed in all of the Cu–Os pairs at 3.74 Å, all at 4.28 Å and none of the Yb–Yb pairs at 3.50 Å)", "energy_meV_per_magnetic_atom": -29}, {"order": "Cu and Os opposed to Yb", "energy_meV_per_magnetic_atom": -3.3}, {"order": "parallel spins", "energy_meV_per_magnetic_atom": 0}]}, "structure": {"cell": {"a": 9.892, "b": 5.289, "c": 5.239, "beta": 119.39}, "sites": [["Yb", "4i", 0.245, 0, 0.7135], ["Cu", "2a", 0, 0, 0], ["Os", "2d", 0, 0.5, 0.5], ["O", "4i", 0.2909, 0, 0.1659], ["O", "8j", 0.0765, 0.2481, 0.3239]], "relaxed_in": "r²SCAN", "starting_structure": "a calculated one from the Alexandria database"}, "ground_state": {"method": "r²SCAN", "program": "dft", "energy_above_hull_meV_per_atom": 81}, "notes_on_the_results": {"notes": ["By their coarse meshes of k-points, the list's energies can be several meV off.", "The magnetic order is undecided, since the lowest states are too close to rank with confidence. One of them has a net moment of 3.2 μB per formula unit, and the values are for another. Os spins are parallel out to 5.29 Å, and opposed in all of the Os–Os pairs at 5.61 Å and in all at 5.79 Å. Yb spins are opposed in all of the Yb–Yb pairs at 3.50 Å and in all at 3.97 Å. The spins form alternating (010) layers, 2.6 Å apart. The pairs of Cu and Os spins that O bridges at over 140° are Cu–O–Os at 3.72 Å (141°), all opposed; and Cu–O–Os at 4.31 Å (146°), all parallel.", "This is the lowest state found from 15 collinear starts. The list's distances and energies, per Yb or Os atom, are from rougher runs with fewer k-points, on the structure relaxed from parallel spins. With the two compared states relaxed and with the full k-points, this state lies 0.5 meV per Yb or Os atom below the state that parallel spins led to. The order that is lowest in the list ends 0.5 meV per Yb or Os atom above this one. The list leaves out further states, from −31 up.", "With an open 4f shell on Yb, the crystal may really have a gap: in our tests r²SCAN left none in NaYbS₂, to which HSE06 gave 2.2 eV."]}}